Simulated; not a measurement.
{"formula": "ZrPd7Sn2", "space_group": "I4/mmm", "property": "orbital make-up of the electronic states", "method": {"name": "r²SCAN, with Löwdin's projections of the states", "program": "our DFT code", "known_error": "In our tests on 61 crystals, our DFT code and VASP agreed within 0.05 eV on a centre and 1 point on a share nine times in ten, but another choice of orbitals often changes a share by 10 to 60% of itself, and typically moves a centre by 0.1 eV, or by 0.3 for an early metal's d and 0.7 for a metal's p."}, "notes": ["Our DFT code projects the states on free atoms' orbitals, made orthogonal by Löwdin's method, and our own script averages over energy, so counts and shares are approximate.", "A shell's centre is the mean energy of the middle 80% of its filled states, over all its element's atoms, and its marks are the means around their 10% and 90% points. Its count includes its share of the bonds, so a formally empty shell has one too.", "Energies are from the Fermi level, and states are counted down to −12 eV, or −17 for Zr 4d, Sn 5s and Sn 5p. A shell may have gaps between its marks, so its centre is a mean and needn't be a level. Weight in a distant band can pull a mark far out, and the centre too.", "Densities of states are of both spins, and are converged to about 5%, except beside narrow peaks and in dips. Those at the Fermi level are averaged over about 0.1 eV, so beside a steep edge they take in its tail.", "The rest of the states lies in shells that aren't named, such as most elements' outer s, or in no orbital, as between the atoms. Most metals' empty p shells aren't projected on, so their neighbours' counts and shares take in part of that weight.", "These states are calculated without spin–orbit coupling, which would split Sn 5p."], "values": {"filled_shells": {"Zr 4d": {"electrons_per_atom": 2.7, "centre_eV": -3.31, "lower_mark_eV": -5.2, "upper_mark_eV": -0.7}, "Pd 4d": {"electrons_per_atom": 9.3, "centre_eV": -3.22, "lower_mark_eV": -4.9, "upper_mark_eV": -1.7}, "Sn 5s": {"electrons_per_atom": 1.4, "centre_eV": -7.83, "lower_mark_eV": -9.2, "upper_mark_eV": -1.8}, "Sn 5p": {"electrons_per_atom": 2.6, "centre_eV": -3.47, "lower_mark_eV": -5.4, "upper_mark_eV": -0.7}}, "states_at_the_fermi_level_per_eV_per_atom": 0.3, "mean_states_per_eV_per_atom_in_ranges_from_the_fermi_level": {"−1.5 to 0 eV": 0.49, "−0.3 to 0 eV": 0.31, "0 to 0.3 eV": 0.29, "0 to 1.5 eV": 0.43}, "shares_at_the_fermi_level_percent": {"Pd 4d": 32, "Sn 5p": 29, "Zr 4d": 15, "Sn 5s": 4, "the rest": 20}, "states_at_the_fermi_level_per_eV_per_atom_of_its_element": {"Zr 4d": 0.43, "Pd 4d": 0.14, "Sn 5s": 0.057, "Sn 5p": 0.43}}, "structure": {"cell": {"a": 4.028, "c": 22.095}, "sites": [["Zr", "2a", 0, 0, 0], ["Pd", "2b", 0, 0, 0.5], ["Pd", "4d", 0, 0.5, 0.25], ["Pd", "8g", 0, 0.5, 0.0889], ["Sn", "4e", 0, 0, 0.3298]], "relaxed_in": "r²SCAN", "starting_structure": "a calculated one from the Alexandria database"}, "ground_state": {"method": "r²SCAN", "program": "our DFT code", "energy_above_hull_meV_per_atom": 67, "magnetic_order": "none"}, "notes_on_the_results": {"notes": ["Within 1.5 eV of the Fermi level the density of states, per eV and atom and averaged over about 0.1 eV, is highest (1.00) at +1.20 eV. Within 1.5 eV of the Fermi level it is lowest (0.19) at +0.55 eV."]}, "run_times": {"this_property": ["Our DFT code, r²SCAN single point with density of states (10 atoms, 9×9×9 k-mesh, 17×17×17 k-mesh for the density of states): 54 s on 16 vCPUs (Intel Xeon)."]}}